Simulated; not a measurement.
{"formula": "Ra2YbSnO6", "space_group": "Fm-3m", "property": "Bader charges", "method": {"name": "r²SCAN, with Bader's analysis of the density", "program": "our DFT code", "known_error": "In our tests on over 100 crystals, our DFT code's and VASP's mean charges of an element differed by 0.01 e in the median, and by about 0.3 e at most, in perchlorates, where our DFT code's match a calculation with all the electrons."}, "notes": ["A Bader charge is not an oxidation state: in a salt it's usually smaller, and in an alloy it also counts how the atoms share the space.", "Our own script averages the atoms' charges, and gives any maximum of the density on a bond between two like atoms of a non-metal or metalloid to those atoms.", "Electrons between the atoms, as in an electride, count as an atom's unless the density has a maximum there.", "The values leave out spin–orbit coupling.", "The remaining notes are on the crystal's structure and ground state.", "Nearly all the compounds of Ra from which the hull is built are copies of like elements' compounds, so a missing competing phase is likelier than usual.", "r²SCAN binds trivalent Yb too weakly, by about 0.6 eV for each Yb atom beyond its usual error, and divalent YbCl₂ by 0.4, in our tests against measurement. It also puts Yb's filled 4f levels too high, which narrows the gap of a compound of divalent Yb or closes it.", "r²SCAN can give a metal moments that are too large, or that the real one lacks, and can choose the wrong order."], "caution": "The crystal's structure or ground state is in some doubt; see the notes after the results.", "structure": {"cell": {"a": 8.502}, "sites": [["Ra", "8c", 0.25, 0.25, 0.25], ["Yb", "4a", 0, 0, 0], ["Sn", "4b", 0.5, 0.5, 0.5], ["O", "24e", 0.2554, 0, 0]], "relaxed_in": "r²SCAN", "starting_structure": "a guess, made by putting other elements into another crystal's structure, with its cell estimated from like compounds, by learned potentials and a fit to DFT's volumes"}, "values": {"mean_charges_e": {"Ra": 1.62, "Yb": 2.21, "Sn": 2.53, "O": -1.33}, "mean_basin_volumes_Å3": {"Ra": 25.0, "Yb": 11.3, "Sn": 9.8, "O": 13.7}}, "ground_state": {"method": "r²SCAN", "program": "our DFT code", "energy_above_hull_meV_per_atom": 3, "magnetic_order": "antiferromagnetic"}, "notes_on_the_results": {"notes": ["The remaining notes are on the crystal's structure and ground state.", "A distortion to a lower symmetry strains the crystal by up to 0.2% and shifts atoms by up to 0.01 Å, which is averaged out in the structure that is given.", "With an open 4f shell on Yb, the crystal may really have a gap: in our tests r²SCAN left none in NaYbS₂, to which HSE06 gave 2.2 eV."]}, "run_times": {"this_property": ["Our DFT code, r²SCAN single point with Bader charges (20 atoms, 256 k-points, spin-polarised): 2.3 min on 16 vCPUs (Intel Xeon)."]}}